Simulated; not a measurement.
{"formula": "LaInTeO6", "space_group": "P312", "property": "spin–orbit splittings at the band edges", "method": {"name": "r²SCAN with spin–orbit coupling", "program": "dft", "known_error": "In our tests on 11 semiconductors with no atom heavier than tellurium, r²SCAN's split-off energies were typically 5% under the measured ones (in Carrier and Wei, arXiv:cond-mat/0403409), while its gaps are usually too narrow, and its spin splittings have had only one test against measurement (Sakano et al., arXiv:1205.3005)."}, "notes": ["The bands, and so the gap, were made self-consistent with spin–orbit coupling, with no atom moved.", "Coordinates of k are in the reciprocal axes of the conventional cell.", "The remaining notes are on the crystal's structure and ground state.", "The gap in r²SCAN is typically 20 to 30% too narrow, by our tests."], "structure": {"cell": {"a": 5.402, "c": 5.137}, "sites": [["La", "1a", 0, 0, 0], ["In", "1d", "1/3", "2/3", 0.5], ["Te", "1f", "2/3", "1/3", 0.5], ["O", "6l", 0.38, 0.0317, 0.7144]], "relaxed_in": "r²SCAN", "starting_structure": "a calculated one from the Alexandria database"}, "values": {"r²SCAN_gap_without_the_coupling_eV": 3.6, "r²SCAN_gap_with_the_coupling_eV": 3.6, "valence_top_at": "near k = (0.21, 0, 0)", "conduction_bottom_at": "Γ", "valence_spin_splitting_meV": 25, "conduction_spin_splitting_meV": 0, "conduction_spin_splitting_coefficient_α_eV_Å": "under 0.05"}, "ground_state": {"method": "r²SCAN", "program": "dft", "energy_above_hull_meV_per_atom": 13, "magnetic_order": "none"}, "notes_on_the_results": {"notes": ["Without the coupling, neither edge is a threefold level that lies clear of the other bands, so no split-off energy is given.", "Spins at the valence edge: the band's two branches lie 25 meV apart. The edge is a valley away from the k-points at which time reversal makes them meet, so it has no linear coefficient. Of such points the band comes nearest to the edge at Γ, 85 meV lower, near which its branches part by 2αk, with α of 0.27 eV Å along [0 0 1] and next to nothing across it.", "Spins at the conduction edge: the band's two branches lie within 1 meV of each other. Near Γ they have no splitting that is linear in k, or one with a coefficient under 0.05 eV Å. The fit gives about 0.010, which is too small to be resolved here."]}, "run_times": {"this_property": ["r²SCAN+SOC single point with band energies (9 atoms, 81 k-points, with a search for the band edges over many further k-points): 16 s on 16 vCPUs (AMD EPYC)."]}}